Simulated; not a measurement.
{"formula": "Ti4In5Al", "space_group": "P4/m", "property": "magnetic ground state among collinear orders", "method": {"name": "r²SCAN", "program": "dft", "known_error": "On metals with no moment on V to Ni or in an f shell in our tests, it told rightly whether a magnet has a net moment or is an antiferromagnet in 4 of 7, gave moments to 7 of 18 that have no magnetic order, and made weak magnets' moments several times too large. Its competing phases and elements may have used any of our builds. Put on one zero, their energies agreed within 0.13 meV per atom in nine of ten, but about one magnetic run in fifty ended in another state."}, "notes": ["The moments are spins alone, and a site's is that within a sphere whose radius is about 0.4 of its atom's shortest bond."], "caution": "Some of these results are doubtful; see the notes after them.", "values": {"magnetic_order": "antiferromagnetic", "kind_of_order_is_decided_in_this_method": false, "net_moment_μB_per_formula_unit": 0.0, "site_moments_μB": {"Ti": [0.3, -0.3]}, "list_of_orders": [{"order": "the ground state's order (spins opposed in none of the Ti–Ti pairs at 2.95 Å and all at 4.30 Å)", "energy_meV_per_magnetic_atom": -3.1}, {"order": "spins opposed in all of the Ti–Ti pairs at 2.95 Å and all at 4.30 Å (0.5 μB on Ti)", "energy_meV_per_magnetic_atom": -2.7}, {"order": "spins opposed in half of the Ti–Ti pairs at 2.95 Å and all at 4.30 Å", "energy_meV_per_magnetic_atom": -2.2}, {"order": "no moments", "energy_meV_per_magnetic_atom": 0}]}, "structure": {"cell": {"a": 6.672, "c": 4.304}, "sites": [["Ti", "4j", 0.2088, 0.3856, 0], ["In", "1a", 0, 0, 0], ["In", "4k", 0.1136, 0.6812, 0.5], ["Al", "1d", 0.5, 0.5, 0.5]], "relaxed_in": "r²SCAN", "starting_structure": "a calculated one from the Open Quantum Materials Database"}, "ground_state": {"method": "r²SCAN", "program": "dft", "energy_above_hull_meV_per_atom": 65}, "notes_on_the_results": {"notes": ["By their coarse meshes of k-points, the list's energies can be several meV off.", "The magnetic order is undecided, since the lowest states are too close to rank with confidence. The values are for one of them. Spins are parallel out to 4.18 Å, and opposed in all of the Ti–Ti pairs at 4.30 Å and in all at 5.22 Å. The spins form alternating (001) layers, 4.3 Å apart. Only some starts reach its moments, and DFT often gives such a metal moments that the real one lacks, so this one's may not be real.", "This is the lowest state found from 15 collinear starts. The list's distances and energies, per Ti, are from rougher runs with fewer k-points, on the structure relaxed from parallel spins. With the full k-points, and relaxed only where that promised a gain, this state lies 2.0 meV per Ti below the state without moments. Relaxing this order promised next to no gain, so its structure is the one to which the parallel start relaxed."]}}